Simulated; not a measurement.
{"formula": "SrMnGa3", "space_group": "I-4m2", "property": "magnetic ground state among collinear orders", "method": {"name": "r²SCAN", "program": "dft", "known_error": "On metals of V to Ni other than oxides and halides in our tests, it told rightly whether a magnet has a net moment or is an antiferromagnet in 82 of 96, made strong magnets' net moments 14% too large on average, and gave moments to 13 of 22 that have no magnetic order. Its competing phases and elements may have used any of our builds. Put on one zero, their energies agreed within 0.13 meV per atom in nine of ten, but about one magnetic run in fifty ended in another state."}, "notes": ["The moments are spins alone, and a site's is that within a sphere whose radius is about 0.4 of its atom's shortest bond.", "A label such as Ga2 counts that element's sites, in the structure's order.", "Plain r²SCAN's moments in the antiferromagnetic metals that we tested were about right where the measured ones are large, but 1 to 2 μB too high where those are about 2 μB or less. Plain r²SCAN also gives moments, small or large, to many metals that have no magnetic order."], "caution": "Some of these results are doubtful; see the notes after them.", "structure": {"cell": {"a": 4.31, "c": 11.124}, "sites": [["Sr", "2a", 0, 0, 0], ["Mn", "2c", 0, 0.5, 0.25], ["Ga", "2d", 0, 0.5, 0.75], ["Ga", "4e", 0, 0, 0.3839]], "relaxed_in": "r²SCAN", "starting_structure": "a calculated one from the Alexandria database"}, "values": {"magnetic_order": "antiferromagnetic", "kind_of_order_is_decided_in_this_method": true, "net_moment_μB_per_formula_unit": 0.0, "site_moments_μB": {"Mn": [3.93, -3.93], "Ga2": [0.1, -0.1]}, "list_of_orders": [{"order": "the ground state's order (spins opposed in none of the Mn–Mn pairs at 4.33 Å and all at 6.31 Å)", "energy_meV_per_magnetic_atom": -16.9}, {"order": "parallel spins", "energy_meV_per_magnetic_atom": 0}, {"order": "spins opposed in none of the Mn–Mn pairs at 4.33 Å and half at 6.31 Å", "energy_meV_per_magnetic_atom": 2.5}, {"order": "spins opposed in half of the Mn–Mn pairs at 4.33 Å and half at 6.31 Å", "energy_meV_per_magnetic_atom": 82}, {"order": "spins opposed in all of the Mn–Mn pairs at 4.33 Å and half at 6.31 Å", "energy_meV_per_magnetic_atom": 119}]}, "ground_state": {"method": "r²SCAN", "program": "dft", "energy_above_hull_meV_per_atom": 28}, "notes_on_the_results": {"notes": ["By their coarse meshes of k-points, the list's energies can be several meV off.", "Spins are parallel out to 6.10 Å, and opposed in all of the Mn–Mn pairs at 6.34 Å and in none at 8.62 Å. The spins form alternating (001) layers, 5.6 Å apart.", "This is the lowest state found from five collinear starts. The list's distances and energies, per Mn, are from rougher runs with fewer k-points, on the structure relaxed from parallel spins. With the two compared states relaxed and with the full k-points, this state lies 10.2 meV per Mn below parallel spins."]}}